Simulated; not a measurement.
{"formula": "BaPtF", "space_group": "R-3m", "property": "effective masses", "method": {"name": "r²SCAN without spin–orbit coupling or phonons, as the bare bands' conductivity masses, averaged over each edge's carriers at 300 K", "program": "The DFT code and BoltzTraP2 26.3.1", "known_error": "In our tests against HSE06 with spin–orbit coupling, r²SCAN's mean masses were 8% off for the electrons of 12 semiconductors and 13% off for the holes of nine, which were mostly too light."}, "notes": ["A carrier's mass is the harmonic mean over directions.", "The distance to the next band is the least at one k-point, among the states within 0.1 eV of the edge.", "Spin–orbit coupling on its heavy atoms can change the masses markedly.", "Values are capped at 50 mₑ. A heavier mass is only rough, and the interpolation's noise can make it far too light.", "Coordinates of k are in the reciprocal axes of the conventional cell."], "caution": "Some of these results are doubtful; see the notes after them.", "structure": {"cell": {"a": 4.382, "c": 25.036}, "sites": [["Ba", "6c", 0, 0, 0.0934], ["Pt", "6c", 0, 0, 0.3346], ["F", "6c", 0, 0, 0.2007]], "relaxed_in": "r²SCAN", "starting_structure": "a calculated one from the Alexandria database"}, "values": {"electron_mass_mₑ": 0.38, "electron_masses_by_direction_mₑ": {"in the ab plane": 0.34, "along c": 0.49}, "electron_density_of_states_mass_mₑ": 0.37, "effective_density_of_conduction_states_at_300_K_per_cm3": 5.7e+18, "conduction_bottom_at": "zone-boundary point k = (0, 0, 1.5)", "distance_to_the_next_conduction_band_eV": 2.81, "hole_mass_mₑ": 1.0, "hole_masses_by_direction_mₑ": {"in the ab plane": 0.69, "along c": "over 50"}, "hole_density_of_states_mass_mₑ": 5.4, "effective_density_of_valence_states_at_300_K_per_cm3": 3.1e+20, "valence_top_at": "zone-boundary point k = (0, 0.5, 1)", "distance_to_the_next_valence_band_eV": 0.12}, "ground_state": {"method": "r²SCAN", "program": "dft", "energy_above_hull_meV_per_atom": 66, "magnetic_order": "none"}, "notes_on_the_results": {"notes": ["Holes, whose edge lies at the zone-boundary point k = (0, 0.5, 1): 0.69 mₑ in the ab plane and 16000 along c, with a harmonic mean of 1.03. Their density-of-states mass, with all bands and valleys, is 5.38 mₑ. At the edge's own wavevector, the next band lies 0.31 eV lower. Among the states within 0.1 eV of the edge, that vertical distance falls to about 0.12 eV.", "HSE06 puts the valence top at zone-boundary point k = (0.5, 0, 0.5), so the holes' masses may differ from these.", "The remaining notes are on the crystal's structure and ground state.", "In our tests on compounds of Rh, Ir, Pd, Pt or Au with oxygen or a halogen, so narrow a gap in r²SCAN was typically 45 to 65% narrower than HSE06's, which may itself be too wide."]}, "run_times": {"this_property": ["r²SCAN single point with band energies, 5 runs (6 atoms, 196 k-points): from 7 s (bands at 1 k-point) to 19 s (bands at 201 k-points) on 4 vCPUs (AMD EPYC), summing to 66 s.", "r²SCAN single point with band energies, 2 runs (6 atoms, 196 k-points, bands at 320 k-points): 8 to 13 s each on 16 vCPUs (AMD EPYC).", "BoltzTraP2, band interpolation and Boltzmann transport (6 atoms, 4 bands, 731 irreducible k-points): 33 s on 4 vCPUs (AMD EPYC).", "Together these used 12 vCPU-minutes."]}}